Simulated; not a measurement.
{"formula": "BaCo2F6", "space_group": "P-31m", "property": "phonon spectrum", "method": {"name": "harmonic phonons by finite displacements in r²SCAN+U", "program": "Our DFT code for the forces and phonopy 4.13 for the interpolation, with our own scripts for the force constants and sums", "known_error": "In our tests of r²SCAN, 11 of 136 crystals with a measured structure had an imaginary mode, and in 7 crystals whose lowest mode was at 20i to 73i cm⁻¹, VASP's lay within 9 cm⁻¹ of it."}, "notes": ["The force constants are from frozen waves at 4 distinct wavevectors, on a superlattice that is at least 10 Å across.", "The LO–TO splitting is from Born charges and ε∞ found by perturbation theory in our DFT code with PBEsol+U, on the crystal as relaxed in PBEsol+U, with a U of 3.32 eV on Co, so the longitudinal modes and the highest frequency are less sure than the rest.", "The optical frequencies at Γ are without the shift of the longitudinal modes.", "The zone's boundary is listed only where a wave doubles the cell.", "The dispersion's lines are in the reciprocal axes of the conventional cell, and run from Γ up to the wave that doubles the primitive cell. A point with * is interpolated, which is least sure for the lowest branches, and can make a real mode imaginary. At ζ = 0 the longitudinal modes have their shift for that direction.", "A negative frequency is an imaginary one.", "The remaining notes are on the crystal's structure and ground state.", "In our tests on five chlorides and bromides, the gap in r²SCAN with a U was up to 1.5 eV too narrow. We have tested no fluoride, whose gap may be several eV too narrow.", "r²SCAN+U can choose the wrong magnetic order, or give one to a crystal that really has none."], "caution": "Some of these results are doubtful; see the notes after them.", "structure": {"cell": {"a": 5.423, "c": 5.557}, "sites": [["Ba", "1a", 0, 0, 0], ["Co", "2d", "1/3", "2/3", 0.5], ["F", "6k", 0.368, 0, 0.3002]], "relaxed_in": "r²SCAN+U (U = 2.3 eV on Co)", "starting_structure": "a calculated one from the Alexandria database"}, "values": {"has_imaginary_modes": true, "most_imaginary_frequency_cm-1": -16, "most_imaginary_at": "L", "highest_frequency_cm-1": 459, "optical_frequencies_at_gamma_cm-1": [72, 100, 100, 102, 102, 130, 174, 174, 196, 205, 241, 241, 261, 261, 299, 299, 341, 345, 345, 346, 398, 398, 407, 448], "highest_longitudinal_frequency_at_gamma_cm-1": 459, "frequencies_at_zone_boundary_cm-1": {"L": [-16, 53, 68, 79, 85, 115, 119, 120, 144, 155, 171, 182, 209, 223, 241, 254, 274, 317, 323, 334, 354, 366, 374, 386, 421, 427, 437], "M": [29, 32, 81, 83, 92, 108, 120, 129, 150, 172, 177, 181, 185, 211, 239, 255, 268, 305, 337, 339, 345, 350, 378, 391, 426, 441, 446], "A": [69, 69, 78, 78, 86, 86, 86, 134, 135, 180, 181, 181, 196, 238, 238, 260, 260, 306, 306, 342, 351, 351, 389, 389, 405, 451, 456]}, "dispersion_cm-1": {"(ζ, 0, 0)": {"ζ = 0": [0, 0, 0, 72, 100, 102, 102, 123, 130, 174, 177, 196, 205, 241, 241, 261, 261, 299, 299, 341, 345, 346, 398, 398, 407, 448, 459], "ζ = 1/4*": [14, 51, 71, 75, 75, 107, 113, 121, 133, 174, 176, 194, 194, 226, 243, 256, 265, 301, 317, 341, 343, 348, 392, 395, 416, 442, 455], "ζ = 1/2": [29, 32, 81, 83, 92, 108, 120, 129, 150, 172, 177, 181, 185, 211, 239, 255, 268, 305, 337, 339, 345, 350, 378, 391, 426, 441, 446]}, "(ζ, ζ, 0)": {"ζ = 0": [0, 0, 0, 72, 100, 102, 102, 123, 130, 174, 177, 196, 205, 241, 241, 261, 261, 299, 299, 341, 345, 346, 398, 398, 407, 448, 459], "ζ = 1/3*": [51, 51, 73, 73, 86, 99, 110, 154, 154, 172, 172, 184, 198, 198, 236, 239, 293, 293, 340, 340, 340, 349, 388, 388, 435, 436, 436], "ζ = 1/2": [29, 32, 81, 83, 92, 108, 120, 129, 150, 172, 177, 181, 185, 211, 239, 255, 268, 305, 337, 339, 345, 350, 378, 391, 426, 441, 446]}, "(0, 0, ζ)": {"ζ = 0": [0, 0, 0, 100, 100, 102, 102, 105, 130, 174, 174, 196, 212, 241, 241, 261, 261, 299, 299, 341, 345, 345, 398, 398, 407, 448, 455], "ζ = 1/4*": [40, 40, 60, 91, 91, 97, 97, 117, 132, 177, 177, 186, 207, 240, 240, 260, 260, 303, 303, 341, 348, 348, 394, 394, 406, 449, 456], "ζ = 1/2": [69, 69, 78, 78, 86, 86, 86, 134, 135, 180, 181, 181, 196, 238, 238, 260, 260, 306, 306, 342, 351, 351, 389, 389, 405, 451, 456]}}, "density_of_states": {"bin_width_cm-1": 25, "percent_of_modes": [1, 4, 7, 8, 7, 6, 5, 8, 5, 6, 4, 3, 5, 10, 3, 7, 3, 7, 1], "percent_imaginary": "<0.1"}, "mean_frequency_cm-1": null, "zero_point_energy_meV_per_atom": null, "vibrational_entropy_J_per_K_mol_atoms": null, "isochoric_heat_capacity_J_per_K_mol_atoms": null}, "ground_state": {"method": "r²SCAN+U", "program": "our DFT code", "energy_above_hull_meV_per_atom": 34, "magnetic_order": "ferromagnetic", "kind_of_order_is_decided_in_this_method": false}, "notes_on_the_results": {"notes": ["There are imaginary modes at 1 of the 4 wavevectors that were calculated. The lowest calculated mode is 16i cm⁻¹ at L. It has 41% of its kinetic energy on Ba, 40% on F and 19% on Co, and moves the atoms mostly perpendicular to c. F moves furthest. So the crystal would probably distort at 0 K, unless zero-point motion prevents it. Heat can make such a structure stable, which harmonic phonons can't show.", "The sums over the modes don't count as values, since they need every mode to be real. With every imaginary mode taken as a real one of the same size, the sums over the zone give a mean frequency of 232 cm⁻¹, a zero-point energy of 43.1 meV per atom, and at 298 K an entropy of 28.7 and a heat capacity of 22.0 J/(K·mol of atoms).", "The forces are those of its calculated ferromagnetic order at 0 K.", "The remaining notes are on the crystal's structure and ground state.", "The magnetic order is undecided, since the lowest states are too close to rank with confidence."]}, "run_times": {"this_property": ["Our DFT code, r²SCAN+U single point, 9 runs (9 atoms, 96 k-points, spin-polarised): 14 to 48 s each on 4 vCPUs (AMD EPYC), summing to 6.1 min.", "Our DFT code, r²SCAN+U single point, 20 runs (18 atoms, 48 k-points, spin-polarised): 22 to 31 s each on 16 vCPUs (AMD EPYC), summing to 8.9 min.", "Our DFT code, PBEsol+U single point, 5 runs (9 atoms, spin-polarised): from 7 s (4×4×4 k-mesh, light settings) to 15 s (7×7×7 k-mesh) on 4 vCPUs (AMD EPYC), summing to 47 s.", "Our DFT code, PBEsol+U search for the lowest filling of the orbitals, 2 runs (9 atoms, 3×3×3 k-mesh, spin-polarised, light settings): 5 to 12 s each on 4 vCPUs (AMD EPYC).", "Our DFT code, PBEsol+U relaxation (9 atoms, 81 k-points, spin-polarised, 5 steps): 12 s on 4 vCPUs (AMD EPYC).", "Our DFT code, PBEsol+U single point with band energies, 3 runs (9 atoms, 7×7×7 k-mesh, spin-polarised): from 18 s (bands at 16 k-points) to 27 s (bands at 67 k-points) on 4 vCPUs (AMD EPYC), summing to 67 s.", "Our DFT code, PBEsol+U DFPT permittivity and Born charges with their ground state (9 atoms, 81 k-points, spin-polarised): 33 s on 16 vCPUs (AMD EPYC).", "phonopy, phonon spectrum and thermal properties from given force constants (9 atoms): 2 s on 4 vCPUs (AMD EPYC).", "phonopy, phonon density of states from given force constants (9 atoms): 2 s on 4 vCPUs (AMD EPYC).", "phonopy, phonon dispersion from given force constants (9 atoms): 2 s on 4 vCPUs (AMD EPYC).", "Together these used 3.1 vCPU-hours."]}}